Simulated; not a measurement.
{"material": "amorphous La₀.₈Ta₀.₂O₁.₇ on GaN", "family": "amorphous insulators on GaN and silicon carbide", "design": {"channel": "GaN", "host": "La", "guest": "Ta", "share": 0.2, "nitrogen": 0}, "what": "one periodic stack of amorphous La₀.₈Ta₀.₂O₁.₇ and GaN(0001), with two interfaces", "formula": "Ga120La29Ta7H18N120O70", "method": "Quenched from the melt with the learned potential PET-MAD, and partly relaxed in r²SCAN with the channel's inner planes held. The barriers use this stack's line-up, HSE06 edges for the channel, and dielectric-dependent PBE0 edges for the vibrating glass. The channel is two mirrored halves, whose backs are capped with hydrogen and face each other across a gap.", "check_against_measurements": {"summary": "Barriers for holes were compared with 18 photoemission values from three groups, mostly of simple oxides on GaN. A change of insulator within one group's values was 0.63 eV off, against 1.03 eV for predicting no change, but among the metal oxides alone it was hardly better than predicting no change. Barriers for electrons failed the same check (1.6 eV off, no better than no change), and oxynitrides, the interface's own dipole and the other properties are unchecked.", "properties": {"barrier for holes": {"bar": "missed, with an error in a change of 0.63 eV, where 0.5 was allowed and predicting no change gives 1.03", "least_change_taken_as_resolved": "0.65 eV"}}, "failed": {"barrier for electrons": "an error in a change of 1.63 eV, against a bar of 0.50 and 1.60 for predicting no change"}}, "known_limit": "Against 12 measured cases on GaN and SiC, ten of this method's conduction edges were within about 0.8 eV, as often high as low. MgO's was about 3 eV too low, and that of an oxide of Al and Ti 1.5 eV too high. So a change in the barrier for electrons between insulators was no better than predicting none.", "caveats": ["By our own rule, a cell is partly crystallised if its cations' strongest Bragg peak is over half a perfect crystal's. Glassy ones have 0.15 to 0.4 of it, and some lie between.", "The hybrid's gaps of these glasses can miss those of real films by about 2 eV either way. Silica's is 9.9 eV against a measured 8.9 (Afanas'ev and Stesmans, 2000), and MgO's barriers on GaN are 2.3 eV for holes and 0.1 for electrons, against a measured 1.2 and 2.8 (Supardan and colleagues, 2019)."], "against_photoemission": "This very pair wasn't compared. In the check's La₂O₃ on GaN, the barrier for holes is 0.97 eV below one group's measured value. This design may miss by another amount.", "quench_ps": 13.8, "partly_crystallised": false, "strongest_bragg_peak_of_the_cations": 0.264, "barriers_ev": {"electrons": 2.034, "holes": 0.297}, "r2scan_gap_at_one_k_point_ev": 2.15, "largest_force_left_ev_angstrom": 0.046, "structure_from_learned_potential": {"lattice_angstrom": [[9.567, 5.524, 0.0], [-9.567, 5.524, 0.0], [0.0, 0.0, 46.551]], "sites_fractional": [["Ga", 0.9985, 0.4969, 0.5919], ["Ga", 0.1583, 0.8246, 0.6043], ["Ga", 0.9989, 0.9972, 0.604], ["Ga", 0.1733, 0.3344, 0.6043], ["Ga", 0.3333, 0.6653, 0.6024], ["Ga", 0.326, 0.1558, 0.6042], ["Ga", 0.5006, 0.5035, 0.6028], ["Ga", 0.674, 0.8357, 0.6042], ["Ga", 0.4971, 0.995, 0.6032], ["Ga", 0.655, 0.3289, 0.6053], ["Ga", 0.8314, 0.6648, 0.5912], ["Ga", 0.8341, 0.1681, 0.6048], ["N", 0.1655, 0.6652, 0.5876], ["N", 0.3267, 0.9898, 0.5894], ["N", 0.1636, 0.1637, 0.5895], ["N", 0.3331, 0.5001, 0.5885], ["N", 0.5037, 0.8309, 0.5895], ["N", 0.4927, 0.3301, 0.5896], ["N", 0.6663, 0.6675, 0.5873], ["N", 0.8357, 0.0035, 0.5896], ["N", 0.6659, 0.1676, 0.5903], ["N", 0.8277, 0.4938, 0.5888], ["N", 0.9993, 0.8325, 0.5877], ["N", 0.0025, 0.3313, 0.589], ["Ga", 0.1701, 0.67, 0.5456], ["Ga", 0.3333, 0.9996, 0.5475], ["Ga", 0.167, 0.1665, 0.5476], ["Ga", 0.3328, 0.4996, 0.547], ["Ga", 0.5011, 0.8337, 0.5475], ["Ga", 0.4982, 0.3324, 0.5477], ["Ga", 0.6627, 0.667, 0.5454], ["Ga", 0.8336, 0.0002, 0.5476], ["Ga", 0.6666, 0.1664, 0.548], ["Ga", 0.8301, 0.4964, 0.5445], ["Ga", 0.0037, 0.8373, 0.5456], ["Ga", 0.0006, 0.3289, 0.5461], ["N", 0.0, 0.5, 0.5332], ["N", 0.1667, 0.8333, 0.5332], ["N", 0.0, 0.0, 0.5332], ["N", 0.1667, 0.3333, 0.5332], ["N", 0.3333, 0.6667, 0.5332], ["N", 0.3333, 0.1667, 0.5332], ["N", 0.5, 0.5, 0.5332], ["N", 0.6667, 0.8333, 0.5332], ["N", 0.5, 0.0, 0.5332], ["N", 0.6667, 0.3333, 0.5332], ["N", 0.8333, 0.6667, 0.5332], ["N", 0.8333, 0.1667, 0.5332], ["Ga", 0.0, 0.5, 0.4911], ["Ga", 0.1667, 0.8333, 0.4911], ["Ga", 0.0, 0.0, 0.4911], ["Ga", 0.1667, 0.3333, 0.4911], ["Ga", 0.3333, 0.6667, 0.4911], ["Ga", 0.3333, 0.1667, 0.4911], ["Ga", 0.5, 0.5, 0.4911], ["Ga", 0.6667, 0.8333, 0.4911], ["Ga", 0.5, 0.0, 0.4911], ["Ga", 0.6667, 0.3333, 0.4911], ["Ga", 0.8333, 0.6667, 0.4911], ["Ga", 0.8333, 0.1667, 0.4911], ["N", 0.1667, 0.6667, 0.4774], ["N", 0.3333, 1.0, 0.4774], ["N", 0.1667, 0.1667, 0.4774], ["N", 0.3333, 0.5, 0.4774], ["N", 0.5, 0.8333, 0.4774], ["N", 0.5, 0.3333, 0.4774], ["N", 0.6667, 0.6667, 0.4774], ["N", 0.8333, 1.0, 0.4774], ["N", 0.6667, 0.1667, 0.4774], ["N", 0.8333, 0.5, 0.4774], ["N", 0.0, 0.8333, 0.4774], ["N", 1.0, 0.3333, 0.4774], ["Ga", 0.1667, 0.6667, 0.4354], ["Ga", 0.3333, 1.0, 0.4354], ["Ga", 0.1667, 0.1667, 0.4354], ["Ga", 0.3333, 0.5, 0.4354], ["Ga", 0.5, 0.8333, 0.4354], ["Ga", 0.5, 0.3333, 0.4354], ["Ga", 0.6667, 0.6667, 0.4354], ["Ga", 0.8333, 1.0, 0.4354], ["Ga", 0.6667, 0.1667, 0.4354], ["Ga", 0.8333, 0.5, 0.4354], ["Ga", 0.0, 0.8333, 0.4354], ["Ga", 1.0, 0.3333, 0.4354], ["N", 0.0, 0.5, 0.4216], ["N", 0.1667, 0.8333, 0.4216], ["N", 0.0, 0.0, 0.4216], ["N", 0.1667, 0.3333, 0.4216], ["N", 0.3333, 0.6667, 0.4216], ["N", 0.3333, 0.1667, 0.4216], ["N", 0.5, 0.5, 0.4216], ["N", 0.6667, 0.8333, 0.4216], ["N", 0.5, 0.0, 0.4216], ["N", 0.6667, 0.3333, 0.4216], ["N", 0.8333, 0.6667, 0.4216], ["N", 0.8333, 0.1667, 0.4216], ["Ga", 0.0, 0.5, 0.3796], ["Ga", 0.1667, 0.8333, 0.3796], ["Ga", 0.0, 0.0, 0.3796], ["Ga", 0.1667, 0.3333, 0.3796], ["Ga", 0.3333, 0.6667, 0.3796], ["Ga", 0.3333, 0.1667, 0.3796], ["Ga", 0.5, 0.5, 0.3796], ["Ga", 0.6667, 0.8333, 0.3796], ["Ga", 0.5, 0.0, 0.3796], ["Ga", 0.6667, 0.3333, 0.3796], ["Ga", 0.8333, 0.6667, 0.3796], ["Ga", 0.8333, 0.1667, 0.3796], ["N", 0.1667, 0.6667, 0.3658], ["N", 0.3333, 1.0, 0.3658], ["N", 0.1667, 0.1667, 0.3658], ["N", 0.3333, 0.5, 0.3658], ["N", 0.5, 0.8333, 0.3658], ["N", 0.5, 0.3333, 0.3658], ["N", 0.6667, 0.6667, 0.3658], ["N", 0.8333, 1.0, 0.3658], ["N", 0.6667, 0.1667, 0.3658], ["N", 0.8333, 0.5, 0.3658], ["N", 0.0, 0.8333, 0.3658], ["N", 1.0, 0.3333, 0.3658], ["H", 0.3333, 1.0, 0.3439], ["H", 0.1667, 0.1667, 0.3439], ["H", 0.3333, 0.5, 0.3439], ["H", 0.5, 0.8333, 0.3439], ["H", 0.6667, 0.6667, 0.3439], ["H", 0.6667, 0.1667, 0.3439], ["H", 0.8333, 0.5, 0.3439], ["H", 0.0, 0.8333, 0.3439], ["H", 1.0, 0.3333, 0.3439], ["Ga", 0.0015, 0.499, 0.0006], ["Ga", 0.1641, 0.8284, 0.9995], ["Ga", 0.0006, 0.9961, 0.9989], ["Ga", 0.1651, 0.3306, 0.002], ["Ga", 0.3321, 0.6644, 0.0029], ["Ga", 0.3352, 0.1669, 0.9985], ["Ga", 0.5006, 0.5008, 0.003], ["Ga", 0.6668, 0.8317, 0.0088], ["Ga", 0.4995, 0.9964, 0.998], ["Ga", 0.6685, 0.3319, 0.9982], ["Ga", 0.8318, 0.6635, 0.0008], ["Ga", 0.8334, 0.1681, 0.9984], ["N", 0.1663, 0.6645, 0.0147], ["N", 0.3331, 0.9978, 0.0124], ["N", 0.1663, 0.1636, 0.0132], ["N", 0.3317, 0.4969, 0.0152], ["N", 0.4997, 0.8325, 0.0146], ["N", 0.5027, 0.3335, 0.0132], ["N", 0.6674, 0.6657, 0.0158], ["N", 0.8346, 0.0012, 0.0129], ["N", 0.6652, 0.1638, 0.0126], ["N", 0.8328, 0.4975, 0.0136], ["N", 0.9984, 0.8308, 0.0138], ["N", 0.9988, 0.3295, 0.0141], ["Ga", 0.1657, 0.6665, 0.0563], ["Ga", 0.3332, 0.9997, 0.0549], ["Ga", 0.1673, 0.1661, 0.0555], ["Ga", 0.3328, 0.4993, 0.0568], ["Ga", 0.4983, 0.8341, 0.057], ["Ga", 0.5006, 0.3322, 0.0555], ["Ga", 0.6673, 0.6651, 0.0577], ["Ga", 0.8364, 0.0031, 0.0563], ["Ga", 0.6664, 0.1665, 0.055], ["Ga", 0.833, 0.499, 0.0556], ["Ga", 0.0003, 0.8332, 0.0556], ["Ga", 0.9997, 0.333, 0.056], ["N", 0.0, 0.5, 0.0695], ["N", 0.1667, 0.8333, 0.0695], ["N", 0.0, 0.0, 0.0695], ["N", 0.1667, 0.3333, 0.0695], ["N", 0.3333, 0.6667, 0.0695], ["N", 0.3333, 0.1667, 0.0695], ["N", 0.5, 0.5, 0.0695], ["N", 0.6667, 0.8333, 0.0695], ["N", 0.5, 0.0, 0.0695], ["N", 0.6667, 0.3333, 0.0695], ["N", 0.8333, 0.6667, 0.0695], ["N", 0.8333, 0.1667, 0.0695], ["Ga", 0.0, 0.5, 0.1116], ["Ga", 0.1667, 0.8333, 0.1116], ["Ga", 0.0, 0.0, 0.1116], ["Ga", 0.1667, 0.3333, 0.1116], ["Ga", 0.3333, 0.6667, 0.1116], ["Ga", 0.3333, 0.1667, 0.1116], ["Ga", 0.5, 0.5, 0.1116], ["Ga", 0.6667, 0.8333, 0.1116], ["Ga", 0.5, 0.0, 0.1116], ["Ga", 0.6667, 0.3333, 0.1116], ["Ga", 0.8333, 0.6667, 0.1116], ["Ga", 0.8333, 0.1667, 0.1116], ["N", 0.1667, 0.6667, 0.1253], ["N", 0.3333, 1.0, 0.1253], ["N", 0.1667, 0.1667, 0.1253], ["N", 0.3333, 0.5, 0.1253], ["N", 0.5, 0.8333, 0.1253], ["N", 0.5, 0.3333, 0.1253], ["N", 0.6667, 0.6667, 0.1253], ["N", 0.8333, 1.0, 0.1253], ["N", 0.6667, 0.1667, 0.1253], ["N", 0.8333, 0.5, 0.1253], ["N", 0.0, 0.8333, 0.1253], ["N", 1.0, 0.3333, 0.1253], ["Ga", 0.1667, 0.6667, 0.1674], ["Ga", 0.3333, 1.0, 0.1674], ["Ga", 0.1667, 0.1667, 0.1674], ["Ga", 0.3333, 0.5, 0.1674], ["Ga", 0.5, 0.8333, 0.1674], ["Ga", 0.5, 0.3333, 0.1674], ["Ga", 0.6667, 0.6667, 0.1674], ["Ga", 0.8333, 1.0, 0.1674], ["Ga", 0.6667, 0.1667, 0.1674], ["Ga", 0.8333, 0.5, 0.1674], ["Ga", 0.0, 0.8333, 0.1674], ["Ga", 1.0, 0.3333, 0.1674], ["N", 0.0, 0.5, 0.1811], ["N", 0.1667, 0.8333, 0.1811], ["N", 0.0, 0.0, 0.1811], ["N", 0.1667, 0.3333, 0.1811], ["N", 0.3333, 0.6667, 0.1811], ["N", 0.3333, 0.1667, 0.1811], ["N", 0.5, 0.5, 0.1811], ["N", 0.6667, 0.8333, 0.1811], ["N", 0.5, 0.0, 0.1811], ["N", 0.6667, 0.3333, 0.1811], ["N", 0.8333, 0.6667, 0.1811], ["N", 0.8333, 0.1667, 0.1811], ["Ga", 0.0, 0.5, 0.2232], ["Ga", 0.1667, 0.8333, 0.2232], ["Ga", 0.0, 0.0, 0.2232], ["Ga", 0.1667, 0.3333, 0.2232], ["Ga", 0.3333, 0.6667, 0.2232], ["Ga", 0.3333, 0.1667, 0.2232], ["Ga", 0.5, 0.5, 0.2232], ["Ga", 0.6667, 0.8333, 0.2232], ["Ga", 0.5, 0.0, 0.2232], ["Ga", 0.6667, 0.3333, 0.2232], ["Ga", 0.8333, 0.6667, 0.2232], ["Ga", 0.8333, 0.1667, 0.2232], ["N", 0.1667, 0.6667, 0.2369], ["N", 0.3333, 1.0, 0.2369], ["N", 0.1667, 0.1667, 0.2369], ["N", 0.3333, 0.5, 0.2369], ["N", 0.5, 0.8333, 0.2369], ["N", 0.5, 0.3333, 0.2369], ["N", 0.6667, 0.6667, 0.2369], ["N", 0.8333, 1.0, 0.2369], ["N", 0.6667, 0.1667, 0.2369], ["N", 0.8333, 0.5, 0.2369], ["N", 0.0, 0.8333, 0.2369], ["N", 1.0, 0.3333, 0.2369], ["H", 0.3333, 1.0, 0.2588], ["H", 0.1667, 0.1667, 0.2588], ["H", 0.3333, 0.5, 0.2588], ["H", 0.5, 0.8333, 0.2588], ["H", 0.6667, 0.6667, 0.2588], ["H", 0.6667, 0.1667, 0.2588], ["H", 0.8333, 0.5, 0.2588], ["H", 0.0, 0.8333, 0.2588], ["H", 1.0, 0.3333, 0.2588], ["La", 0.0429, 0.4207, 0.7982], ["O", 0.588, 0.9532, 0.8027], ["O", 0.2104, 0.9713, 0.9148], ["O", 0.3092, 0.131, 0.6429], ["O", 0.4025, 0.7457, 0.8483], ["La", 0.5346, 0.0024, 0.8531], ["O", 0.307, 0.5841, 0.9105], ["O", 0.3396, 0.6565, 0.9633], ["O", 0.4198, 0.2025, 0.8238], ["La", 0.0268, 0.1529, 0.6707], ["O", 0.5043, 0.5373, 0.9636], ["O", 0.8651, 0.2902, 0.8397], ["O", 0.4806, 0.7434, 0.7495], ["O", 0.6746, 0.7544, 0.9022], ["La", 0.5924, 0.9859, 0.7429], ["O", 0.9975, 0.6177, 0.829], ["O", 0.4438, 0.3294, 0.744], ["O", 0.9025, 0.7426, 0.8795], ["O", 0.2662, 0.4746, 0.7765], ["O", 0.0254, 0.4633, 0.7476], ["O", 0.6097, 0.421, 0.8744], ["O", 0.1799, 0.9371, 0.7166], ["O", 0.8529, 0.7714, 0.7092], ["La", 0.1642, 0.1554, 0.9286], ["O", 0.1514, 0.4954, 0.8485], ["O", 0.1868, 0.3475, 0.9608], ["O", 0.2839, 0.8995, 0.8357], ["O", 0.4939, 0.9869, 0.6422], ["Ta", 0.8137, 0.8494, 0.8693], ["La", 0.2969, 0.9262, 0.6733], ["La", 0.6185, 0.5724, 0.7388], ["La", 0.1503, 0.9462, 0.8669], ["O", 0.4998, 0.9721, 0.9588], ["La", 0.4674, 0.6058, 0.8737], ["O", 0.213, 0.678, 0.6989], ["La", 0.472, 0.6995, 0.7985], ["O", 0.6749, 0.7369, 0.841], ["O", 0.8591, 0.1982, 0.6439], ["La", 0.8654, 0.7347, 0.6618], ["O", 0.7579, 0.001, 0.8657], ["La", 0.262, 0.9218, 0.7861], ["O", 0.643, 0.3418, 0.6441], ["La", 0.9906, 0.9669, 0.7412], ["O", 0.996, 0.4728, 0.9619], ["O", 0.1038, 0.7693, 0.6419], ["La", 0.6457, 0.4953, 0.9295], ["O", 0.4532, 0.5479, 0.7002], ["La", 0.3325, 0.3207, 0.7918], ["O", 0.5717, 0.564, 0.7861], ["La", 0.8592, 0.4664, 0.8661], ["La", 0.8317, 0.6893, 0.7998], ["O", 0.5334, 0.9428, 0.6967], ["O", 0.8937, 0.0974, 0.7165], ["O", 0.7464, 0.2459, 0.7194], ["O", 0.881, 0.1985, 0.7686], ["La", 0.8315, 0.0385, 0.8084], ["La", 0.5065, 0.7433, 0.6688], ["Ta", 0.8734, 0.3455, 0.9341], ["La", 0.0329, 0.2427, 0.8631], ["O", 0.1407, 0.7924, 0.9611], ["O", 0.8024, 0.565, 0.758], ["La", 0.4139, 0.3418, 0.6677], ["La", 0.282, 0.7729, 0.9258], ["O", 0.9526, 0.9979, 0.8988], ["O", 0.2148, 0.1016, 0.7654], ["O", 0.0535, 0.3617, 0.6989], ["O", 0.3982, 0.4262, 0.8409], ["O", 0.6739, 0.33, 0.9579], ["O", 0.9972, 0.9896, 0.9596], ["Ta", 0.3354, 0.1435, 0.7288], ["O", 0.4411, 0.1299, 0.8775], ["O", 0.3097, 0.6687, 0.6411], ["O", 0.9188, 0.5744, 0.6829], ["O", 0.5198, 0.54, 0.641], ["O", 0.8581, 0.4993, 0.9155], ["O", 0.9529, 0.9406, 0.8386], ["Ta", 0.3384, 0.5018, 0.9432], ["O", 0.4003, 0.4124, 0.915], ["Ta", 0.9173, 0.2749, 0.7303], ["O", 0.0768, 0.2363, 0.8146], ["La", 0.2777, 0.5486, 0.7291], ["O", 0.7037, 0.8282, 0.6428], ["O", 0.1528, 0.7237, 0.88], ["La", 0.973, 0.7965, 0.9316], ["O", 0.3461, 0.1842, 0.9593], ["O", 0.2365, 0.1975, 0.8743], ["O", 0.9937, 0.9646, 0.6429], ["O", 0.1847, 0.3422, 0.6437], ["La", 0.4812, 0.1252, 0.9283], ["La", 0.9974, 0.6585, 0.7286], ["O", 0.8354, 0.1767, 0.9585], ["Ta", 0.4284, 0.2826, 0.8593], ["O", 0.4956, 0.9221, 0.9013], ["La", 0.6612, 0.1739, 0.6703], ["O", 0.2156, 0.1925, 0.7061], ["O", 0.9945, 0.3347, 0.9076], ["O", 0.7986, 0.6562, 0.9621], ["O", 0.2354, 0.6897, 0.8001], ["O", 0.0369, 0.8092, 0.7718], ["La", 0.7131, 0.9917, 0.9208], ["O", 0.4494, 0.1652, 0.6955], ["La", 0.0847, 0.5328, 0.6623], ["Ta", 0.2007, 0.6848, 0.8424], ["O", 0.7123, 0.2024, 0.9104], ["O", 0.4225, 0.0449, 0.7505], ["O", 0.8124, 0.8706, 0.7765]]}, "structure_after_r2scan": {"lattice_angstrom": [[9.567, 5.524, 0.0], [-9.567, 5.524, 0.0], [0.0, 0.0, 46.551]], "sites_fractional": [["Ga", 0.0011, 0.4991, 0.5927], ["Ga", 0.1623, 0.8306, 0.6043], ["Ga", 0.0017, 0.0033, 0.6045], ["Ga", 0.1766, 0.338, 0.6043], ["Ga", 0.3362, 0.6679, 0.6027], ["Ga", 0.3302, 0.1629, 0.6044], ["Ga", 0.5054, 0.5082, 0.6029], ["Ga", 0.675, 0.8396, 0.6043], ["Ga", 0.4991, 0.9991, 0.6042], ["Ga", 0.6587, 0.3332, 0.605], ["Ga", 0.8342, 0.6683, 0.5927], ["Ga", 0.8355, 0.1714, 0.6052], ["N", 0.1675, 0.6684, 0.588], ["N", 0.3301, 0.9955, 0.5896], ["N", 0.1665, 0.1673, 0.5893], ["N", 0.3368, 0.5037, 0.5884], ["N", 0.5049, 0.8349, 0.5896], ["N", 0.4964, 0.3346, 0.5893], ["N", 0.6704, 0.6728, 0.5872], ["N", 0.8377, 0.0073, 0.5896], ["N", 0.6676, 0.1702, 0.5903], ["N", 0.8312, 0.4979, 0.5883], ["N", 0.0013, 0.8368, 0.5882], ["N", 0.005, 0.3339, 0.5889], ["Ga", 0.1701, 0.6701, 0.546], ["Ga", 0.3339, 0.0004, 0.5479], ["Ga", 0.1672, 0.1668, 0.5479], ["Ga", 0.3333, 0.5, 0.5473], ["Ga", 0.5013, 0.8344, 0.5478], ["Ga", 0.4984, 0.3328, 0.5478], ["Ga", 0.6637, 0.6676, 0.5457], ["Ga", 0.8339, 0.0009, 0.548], ["Ga", 0.6666, 0.1664, 0.5483], ["Ga", 0.8304, 0.4971, 0.545], ["Ga", 0.0035, 0.8375, 0.5462], ["Ga", 0.0007, 0.3292, 0.5465], ["N", 0.0, 0.5, 0.5332], ["N", 0.1667, 0.8333, 0.5332], ["N", 0.0, 0.0, 0.5332], ["N", 0.1667, 0.3333, 0.5332], ["N", 0.3333, 0.6667, 0.5332], ["N", 0.3333, 0.1667, 0.5332], ["N", 0.5, 0.5, 0.5332], ["N", 0.6667, 0.8333, 0.5332], ["N", 0.5, 0.0, 0.5332], ["N", 0.6667, 0.3333, 0.5332], ["N", 0.8333, 0.6667, 0.5332], ["N", 0.8333, 0.1667, 0.5332], ["Ga", 0.0, 0.5, 0.4911], ["Ga", 0.1667, 0.8333, 0.4911], ["Ga", 0.0, 0.0, 0.4911], ["Ga", 0.1667, 0.3333, 0.4911], ["Ga", 0.3333, 0.6667, 0.4911], ["Ga", 0.3333, 0.1667, 0.4911], ["Ga", 0.5, 0.5, 0.4911], ["Ga", 0.6667, 0.8333, 0.4911], ["Ga", 0.5, 0.0, 0.4911], ["Ga", 0.6667, 0.3333, 0.4911], ["Ga", 0.8333, 0.6667, 0.4911], ["Ga", 0.8333, 0.1667, 0.4911], ["N", 0.1667, 0.6667, 0.4774], ["N", 0.3333, 1.0, 0.4774], ["N", 0.1667, 0.1667, 0.4774], ["N", 0.3333, 0.5, 0.4774], ["N", 0.5, 0.8333, 0.4774], ["N", 0.5, 0.3333, 0.4774], ["N", 0.6667, 0.6667, 0.4774], ["N", 0.8333, 1.0, 0.4774], ["N", 0.6667, 0.1667, 0.4774], ["N", 0.8333, 0.5, 0.4774], ["N", 0.0, 0.8333, 0.4774], ["N", 1.0, 0.3333, 0.4774], ["Ga", 0.1667, 0.6667, 0.4354], ["Ga", 0.3333, 1.0, 0.4354], ["Ga", 0.1667, 0.1667, 0.4354], ["Ga", 0.3333, 0.5, 0.4354], ["Ga", 0.5, 0.8333, 0.4354], ["Ga", 0.5, 0.3333, 0.4354], ["Ga", 0.6667, 0.6667, 0.4354], ["Ga", 0.8333, 1.0, 0.4354], ["Ga", 0.6667, 0.1667, 0.4354], ["Ga", 0.8333, 0.5, 0.4354], ["Ga", 0.0, 0.8333, 0.4354], ["Ga", 1.0, 0.3333, 0.4354], ["N", 0.0, 0.5, 0.4216], ["N", 0.1667, 0.8333, 0.4216], ["N", 0.0, 0.0, 0.4216], ["N", 0.1667, 0.3333, 0.4216], ["N", 0.3333, 0.6667, 0.4216], ["N", 0.3333, 0.1667, 0.4216], ["N", 0.5, 0.5, 0.4216], ["N", 0.6667, 0.8333, 0.4216], ["N", 0.5, 0.0, 0.4216], ["N", 0.6667, 0.3333, 0.4216], ["N", 0.8333, 0.6667, 0.4216], ["N", 0.8333, 0.1667, 0.4216], ["Ga", 0.0, 0.5, 0.3796], ["Ga", 0.1667, 0.8333, 0.3796], ["Ga", 0.0, 0.0, 0.3796], ["Ga", 0.1667, 0.3333, 0.3796], ["Ga", 0.3333, 0.6667, 0.3796], ["Ga", 0.3333, 0.1667, 0.3796], ["Ga", 0.5, 0.5, 0.3796], ["Ga", 0.6667, 0.8333, 0.3796], ["Ga", 0.5, 0.0, 0.3796], ["Ga", 0.6667, 0.3333, 0.3796], ["Ga", 0.8333, 0.6667, 0.3796], ["Ga", 0.8333, 0.1667, 0.3796], ["N", 0.1667, 0.6667, 0.3658], ["N", 0.3333, 1.0, 0.3658], ["N", 0.1667, 0.1667, 0.3658], ["N", 0.3333, 0.5, 0.3658], ["N", 0.5, 0.8333, 0.3658], ["N", 0.5, 0.3333, 0.3658], ["N", 0.6667, 0.6667, 0.3658], ["N", 0.8333, 1.0, 0.3658], ["N", 0.6667, 0.1667, 0.3658], ["N", 0.8333, 0.5, 0.3658], ["N", 0.0, 0.8333, 0.3658], ["N", 1.0, 0.3333, 0.3658], ["H", 0.3333, 1.0, 0.3439], ["H", 0.1667, 0.1667, 0.3439], ["H", 0.3333, 0.5, 0.3439], ["H", 0.5, 0.8333, 0.3439], ["H", 0.6667, 0.6667, 0.3439], ["H", 0.6667, 0.1667, 0.3439], ["H", 0.8333, 0.5, 0.3439], ["H", 0.0, 0.8333, 0.3439], ["H", 1.0, 0.3333, 0.3439], ["Ga", 0.0016, 0.5011, 0.0002], ["Ga", 0.1639, 0.8295, 0.9994], ["Ga", 0.0002, 0.9973, 0.9991], ["Ga", 0.1648, 0.3322, 0.0015], ["Ga", 0.3315, 0.666, 0.0023], ["Ga", 0.3348, 0.1683, 0.9989], ["Ga", 0.5004, 0.5031, 0.0022], ["Ga", 0.6666, 0.8327, 0.0079], ["Ga", 0.5001, 0.9982, 0.9981], ["Ga", 0.6689, 0.3353, 0.9974], ["Ga", 0.8316, 0.6655, 0.0005], ["Ga", 0.834, 0.1713, 0.9975], ["N", 0.1663, 0.6656, 0.0149], ["N", 0.3332, 0.999, 0.0127], ["N", 0.1662, 0.1656, 0.0135], ["N", 0.3315, 0.4983, 0.0151], ["N", 0.4995, 0.8333, 0.0146], ["N", 0.5033, 0.3362, 0.0131], ["N", 0.6665, 0.6669, 0.0158], ["N", 0.8337, 0.0032, 0.0128], ["N", 0.6662, 0.1671, 0.0125], ["N", 0.8331, 0.4995, 0.0136], ["N", 0.9984, 0.8321, 0.0141], ["N", 0.999, 0.3314, 0.014], ["Ga", 0.1656, 0.6665, 0.056], ["Ga", 0.3331, 0.9997, 0.0548], ["Ga", 0.1672, 0.1665, 0.0554], ["Ga", 0.3327, 0.4994, 0.0564], ["Ga", 0.4983, 0.834, 0.0567], ["Ga", 0.5009, 0.3329, 0.0552], ["Ga", 0.6671, 0.6652, 0.0573], ["Ga", 0.836, 0.0033, 0.0559], ["Ga", 0.6667, 0.1672, 0.0545], ["Ga", 0.8329, 0.4992, 0.0552], ["Ga", 0.0002, 0.8331, 0.0555], ["Ga", 0.9996, 0.3331, 0.0556], ["N", 0.0, 0.5, 0.0695], ["N", 0.1667, 0.8333, 0.0695], ["N", 0.0, 0.0, 0.0695], ["N", 0.1667, 0.3333, 0.0695], ["N", 0.3333, 0.6667, 0.0695], ["N", 0.3333, 0.1667, 0.0695], ["N", 0.5, 0.5, 0.0695], ["N", 0.6667, 0.8333, 0.0695], ["N", 0.5, 0.0, 0.0695], ["N", 0.6667, 0.3333, 0.0695], ["N", 0.8333, 0.6667, 0.0695], ["N", 0.8333, 0.1667, 0.0695], ["Ga", 0.0, 0.5, 0.1116], ["Ga", 0.1667, 0.8333, 0.1116], ["Ga", 0.0, 0.0, 0.1116], ["Ga", 0.1667, 0.3333, 0.1116], ["Ga", 0.3333, 0.6667, 0.1116], ["Ga", 0.3333, 0.1667, 0.1116], ["Ga", 0.5, 0.5, 0.1116], ["Ga", 0.6667, 0.8333, 0.1116], ["Ga", 0.5, 0.0, 0.1116], ["Ga", 0.6667, 0.3333, 0.1116], ["Ga", 0.8333, 0.6667, 0.1116], ["Ga", 0.8333, 0.1667, 0.1116], ["N", 0.1667, 0.6667, 0.1253], ["N", 0.3333, 1.0, 0.1253], ["N", 0.1667, 0.1667, 0.1253], ["N", 0.3333, 0.5, 0.1253], ["N", 0.5, 0.8333, 0.1253], ["N", 0.5, 0.3333, 0.1253], ["N", 0.6667, 0.6667, 0.1253], ["N", 0.8333, 1.0, 0.1253], ["N", 0.6667, 0.1667, 0.1253], ["N", 0.8333, 0.5, 0.1253], ["N", 0.0, 0.8333, 0.1253], ["N", 1.0, 0.3333, 0.1253], ["Ga", 0.1667, 0.6667, 0.1674], ["Ga", 0.3333, 1.0, 0.1674], ["Ga", 0.1667, 0.1667, 0.1674], ["Ga", 0.3333, 0.5, 0.1674], ["Ga", 0.5, 0.8333, 0.1674], ["Ga", 0.5, 0.3333, 0.1674], ["Ga", 0.6667, 0.6667, 0.1674], ["Ga", 0.8333, 1.0, 0.1674], ["Ga", 0.6667, 0.1667, 0.1674], ["Ga", 0.8333, 0.5, 0.1674], ["Ga", 0.0, 0.8333, 0.1674], ["Ga", 1.0, 0.3333, 0.1674], ["N", 0.0, 0.5, 0.1811], ["N", 0.1667, 0.8333, 0.1811], ["N", 0.0, 0.0, 0.1811], ["N", 0.1667, 0.3333, 0.1811], ["N", 0.3333, 0.6667, 0.1811], ["N", 0.3333, 0.1667, 0.1811], ["N", 0.5, 0.5, 0.1811], ["N", 0.6667, 0.8333, 0.1811], ["N", 0.5, 0.0, 0.1811], ["N", 0.6667, 0.3333, 0.1811], ["N", 0.8333, 0.6667, 0.1811], ["N", 0.8333, 0.1667, 0.1811], ["Ga", 0.0, 0.5, 0.2232], ["Ga", 0.1667, 0.8333, 0.2232], ["Ga", 0.0, 0.0, 0.2232], ["Ga", 0.1667, 0.3333, 0.2232], ["Ga", 0.3333, 0.6667, 0.2232], ["Ga", 0.3333, 0.1667, 0.2232], ["Ga", 0.5, 0.5, 0.2232], ["Ga", 0.6667, 0.8333, 0.2232], ["Ga", 0.5, 0.0, 0.2232], ["Ga", 0.6667, 0.3333, 0.2232], ["Ga", 0.8333, 0.6667, 0.2232], ["Ga", 0.8333, 0.1667, 0.2232], ["N", 0.1667, 0.6667, 0.2369], ["N", 0.3333, 1.0, 0.2369], ["N", 0.1667, 0.1667, 0.2369], ["N", 0.3333, 0.5, 0.2369], ["N", 0.5, 0.8333, 0.2369], ["N", 0.5, 0.3333, 0.2369], ["N", 0.6667, 0.6667, 0.2369], ["N", 0.8333, 1.0, 0.2369], ["N", 0.6667, 0.1667, 0.2369], ["N", 0.8333, 0.5, 0.2369], ["N", 0.0, 0.8333, 0.2369], ["N", 1.0, 0.3333, 0.2369], ["H", 0.3333, 1.0, 0.2588], ["H", 0.1667, 0.1667, 0.2588], ["H", 0.3333, 0.5, 0.2588], ["H", 0.5, 0.8333, 0.2588], ["H", 0.6667, 0.6667, 0.2588], ["H", 0.6667, 0.1667, 0.2588], ["H", 0.8333, 0.5, 0.2588], ["H", 0.0, 0.8333, 0.2588], ["H", 1.0, 0.3333, 0.2588], ["La", 0.0596, 0.4525, 0.7972], ["O", 0.6084, 0.9951, 0.8032], ["O", 0.2084, 0.9708, 0.9159], ["O", 0.321, 0.1488, 0.6431], ["O", 0.4215, 0.7812, 0.8464], ["La", 0.55, 0.0303, 0.8545], ["O", 0.3018, 0.5849, 0.9098], ["O", 0.3339, 0.6573, 0.9631], ["O", 0.435, 0.2315, 0.8248], ["La", 0.0306, 0.1733, 0.672], ["O", 0.5012, 0.5434, 0.9633], ["O", 0.896, 0.3178, 0.8391], ["O", 0.5084, 0.7749, 0.7482], ["O", 0.674, 0.7506, 0.9031], ["La", 0.6163, 0.0239, 0.7448], ["O", 0.017, 0.6419, 0.8269], ["O", 0.4569, 0.3686, 0.7424], ["O", 0.9045, 0.7463, 0.8788], ["O", 0.283, 0.5093, 0.7765], ["O", 0.0399, 0.4983, 0.7472], ["O", 0.6102, 0.4365, 0.875], ["O", 0.1946, 0.9685, 0.7188], ["O", 0.8648, 0.8123, 0.71], ["La", 0.1623, 0.1543, 0.9291], ["O", 0.1862, 0.5352, 0.8451], ["O", 0.1842, 0.3482, 0.9606], ["O", 0.2961, 0.9296, 0.8365], ["O", 0.497, 0.9949, 0.6432], ["Ta", 0.8153, 0.8565, 0.8698], ["La", 0.298, 0.9581, 0.6743], ["La", 0.6325, 0.6176, 0.7391], ["La", 0.1481, 0.955, 0.8677], ["O", 0.5019, 0.9742, 0.9593], ["La", 0.4699, 0.6304, 0.8728], ["O", 0.2307, 0.7119, 0.6984], ["La", 0.498, 0.7431, 0.7977], ["O", 0.6753, 0.7427, 0.8419], ["O", 0.8609, 0.2075, 0.6439], ["La", 0.8621, 0.7571, 0.6638], ["O", 0.7498, 0.9986, 0.8674], ["La", 0.2801, 0.9674, 0.7868], ["O", 0.6597, 0.3582, 0.6432], ["La", 0.0017, 0.005, 0.7439], ["O", 0.9928, 0.4747, 0.9619], ["O", 0.1129, 0.7872, 0.642], ["La", 0.6443, 0.5104, 0.927], ["O", 0.4661, 0.5801, 0.6994], ["La", 0.3552, 0.3599, 0.7929], ["O", 0.5802, 0.5902, 0.7875], ["La", 0.9, 0.4993, 0.8671], ["La", 0.8435, 0.7231, 0.8012], ["O", 0.5523, 0.9773, 0.6985], ["O", 0.8991, 0.1272, 0.7168], ["O", 0.7583, 0.2789, 0.72], ["O", 0.9006, 0.2316, 0.7686], ["La", 0.8531, 0.0807, 0.8121], ["La", 0.5102, 0.7795, 0.6701], ["Ta", 0.8686, 0.354, 0.9333], ["La", 0.1024, 0.3111, 0.862], ["O", 0.1378, 0.7911, 0.9614], ["O", 0.8173, 0.6081, 0.7582], ["La", 0.416, 0.3662, 0.6687], ["La", 0.281, 0.7786, 0.9251], ["O", 0.9474, 0.9917, 0.901], ["O", 0.2335, 0.1432, 0.766], ["O", 0.0656, 0.3906, 0.6987], ["O", 0.3731, 0.4265, 0.8461], ["O", 0.6745, 0.3365, 0.9574], ["O", 0.9946, 0.9903, 0.9603], ["Ta", 0.3508, 0.1793, 0.7298], ["O", 0.4424, 0.1438, 0.8796], ["O", 0.3144, 0.6739, 0.6411], ["O", 0.9296, 0.6101, 0.6851], ["O", 0.5365, 0.5528, 0.6403], ["O", 0.8554, 0.5108, 0.9162], ["O", 0.9527, 0.9483, 0.8391], ["Ta", 0.334, 0.5033, 0.9427], ["O", 0.3938, 0.4114, 0.915], ["Ta", 0.93, 0.3089, 0.7303], ["O", 0.101, 0.2658, 0.8143], ["La", 0.2912, 0.5773, 0.7293], ["O", 0.7029, 0.8436, 0.6429], ["O", 0.155, 0.7308, 0.8782], ["La", 0.9694, 0.7974, 0.9316], ["O", 0.3441, 0.1851, 0.9601], ["O", 0.2342, 0.1976, 0.8766], ["O", 0.9987, 0.9824, 0.6435], ["O", 0.1952, 0.3482, 0.6432], ["La", 0.4834, 0.1307, 0.9295], ["La", 0.014, 0.699, 0.7306], ["O", 0.8385, 0.1837, 0.9578], ["Ta", 0.4321, 0.2963, 0.8613], ["O", 0.4948, 0.925, 0.9018], ["La", 0.668, 0.194, 0.6716], ["O", 0.2228, 0.2183, 0.7063], ["O", 0.9915, 0.3647, 0.9044], ["O", 0.7944, 0.6624, 0.9625], ["O", 0.2574, 0.734, 0.7975], ["O", 0.0514, 0.8522, 0.7739], ["La", 0.7171, 0.996, 0.9208], ["O", 0.458, 0.1941, 0.6956], ["La", 0.0921, 0.566, 0.6637], ["Ta", 0.2212, 0.7227, 0.8391], ["O", 0.7113, 0.2044, 0.9104], ["O", 0.4423, 0.0863, 0.7512], ["O", 0.8173, 0.9047, 0.7783]]}, "definitions": "The barrier for holes is the channel's valence edge less the insulator's, and that for electrons is the insulator's conduction edge less the channel's. By our own rule, the glass's valence edge passes over one filled level for every 20 anions, which in oxides usually puts it 0.2 to 0.7 eV under the highest, and with nitrogen can put it further. Its conduction edge passes over up to as many empty levels that are spread over fewer than ten atoms.", "run_times": ["r²SCAN and HSE06 on the channel's crystal (4 atoms): 11 s on 16 vCPUs (Intel Xeon).", "melt, quench and vibrations of the glass with PET-MAD, 6 runs (92 atoms): 777 to 932 s each on 4 vCPUs (Intel Xeon).", "r²SCAN relaxation of the glass in the DFT code, 6 runs (92 atoms): 192 to 1,017 s each on 16 vCPUs (AMD EPYC, Intel Xeon).", "levels of the glass in the DFT code, once with HSE06 and twice with dielectric-dependent PBE0, 6 runs (92 atoms): 218 to 322 s each on 16 vCPUs (AMD EPYC).", "melt and quench of the insulator on the channel with PET-MAD, 10 runs (274 atoms): 788 to 3,879 s each on 16 vCPUs (AMD EPYC, Intel Xeon).", "r²SCAN relaxation of the stack in the DFT code, 10 runs (364 atoms): 490 to 1,588 s each on 16 vCPUs (AMD EPYC, Intel Xeon)."]}